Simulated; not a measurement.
{"formula": "SrO", "space_group": "Fm-3m", "property": "surface energy and band edges", "of": {"face": "(2 1 0)", "termination": "half a plane of SrO, with SrO at 1.15 Å beneath it as cut"}, "method": {"name": "r²SCAN on a slab, with HSE06 for the band edges that are marked so", "program": "dft", "known_error": "In our tests on ten faces, ionisation energies were on average 0.4 eV off in HSE06 and 0.8 in r²SCAN, and up to 1.1 and 1.7 too low (MgO), and seven faces' affinities 0.3 and 0.4 eV off on average, and up to 0.9 and 1.2; the surface energy is untested."}, "notes": ["The band edges are the crystal's own, and leave out the face's states in the gap.", "The cut leaves half of one plane on each side, and a face that ends in a whole plane can have very different values.", "The cut breaks 20.2 Sr–O (2.58 Å) bonds per nm², for the two new faces together.", "The slab is bare and stoichiometric. A learned potential (PET-OMat) chose its cut and starting positions, from which r²SCAN relaxed it, with its middle held. A reconstruction may have been missed.", "The remaining notes are on the crystal's structure and ground state.", "The gap in r²SCAN is typically 20 to 30% too narrow, by our tests."], "caution": "The crystal's structure or ground state is in some doubt; see the notes after the results.", "structure": {"cell": {"a": 5.16}, "sites": [["Sr", "4a", 0, 0, 0], ["O", "4b", 0.5, 0.5, 0.5]], "relaxed_in": "r²SCAN", "starting_structure": "a measured one from the Crystallography Open Database", "slab": {"atoms": 76, "thickness_A": 21.9, "surface_cell": {"a": 5.16, "b": 11.54, "gamma": 90.0}}}, "values": {"surface_energy_J_per_m2": 1.03, "ionisation_energy_eV": 3.91, "electron_affinity_eV": 0.11, "ionisation_energy_hse06_eV": 4.52, "electron_affinity_hse06_eV": -0.27, "gap_at_face_eV": 2.53, "filled_surface_states_above_valence_top_eV": 0.46, "empty_surface_states_below_conduction_bottom_eV": 0.81, "tensile_surface_stress_averaged_over_directions_N_per_m": 0.9, "outer_atoms_move_out_from_slab_middle_A": {"Sr": -0.04, "O": -0.13}}, "measured": ["Measured on SrO (Fm-3m): electron affinity 1 eV."], "ground_state": {"method": "r²SCAN", "program": "dft", "energy_above_hull_meV_per_atom": 0, "magnetic_order": "none"}, "notes_on_the_results": {"notes": ["Another cut of this face gives 0.99 J/m².", "The remaining notes are on the crystal's structure and ground state.", "Learned potentials relaxed some other structures of this formula and put them higher, and DFT didn't calculate them, so one may still be lower."]}, "run_times": {"this_property": ["The learned potential PET-OMat, screening and relaxations of candidate slabs, 3 runs (at most 128 atoms): from 22 s to 42 s (both of those: 1 face) on 16 vCPUs, summing to 98 s.", "r²SCAN relaxation in a fixed cell, 2 runs (25 k-points, cell with vacuum, 3 steps): 10 s (12 atoms) and 21 s (16 atoms) on 4 vCPUs (AMD EPYC).", "r²SCAN relaxation in a fixed cell, 8 runs (cell with vacuum): from 11 s (18 atoms, 20 k-points, 3 steps) to 2.9 min (56 atoms, 8 k-points, 4 steps) on 16 vCPUs, summing to 8.2 min.", "r²SCAN single point, 14 runs: from 1 s (2 atoms, 360 k-points) to 26 s (24 atoms, 24 k-points, cell with vacuum) on 4 vCPUs (AMD EPYC), summing to 2.4 min.", "r²SCAN single point, 6 runs (cell with vacuum): from 11 s (38 atoms, 16 k-points) to 69 s (76 atoms, 8 k-points) on 16 vCPUs, summing to 3.1 min.", "r²SCAN single point with band energies, 3 runs: from 1 s (2 atoms, 5×5×5 k-mesh, bands at 1 k-point) to 27 s (16 atoms, 36 k-points, bands at 23 k-points, cell with vacuum) on 4 vCPUs (AMD EPYC), summing to 29 s.", "r²SCAN single point with band energies, 4 runs (cell with vacuum): from 13 s (24 atoms, 24 k-points, bands at 33 k-points) to 3.4 min (76 atoms, 8 k-points, bands at 18 k-points) on 16 vCPUs, summing to 5.2 min.", "HSE06 single point with band energies (2 atoms, 5×5×5 k-mesh, bands at 2 k-points): 3 s on 16 vCPUs (Intel Xeon).", "HSE06 single point, 5 runs (cell with vacuum): from 28 s (12 atoms, 16 k-points) to 53 min (56 atoms, 6 k-points) on 16 vCPUs, summing to 60 min.", "Together these used 21 vCPU-hours.", "These runs were for 5 cuts of its faces together."]}}